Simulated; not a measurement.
{"formula": "CrP2O6", "space_group": "C2/c", "property": "effective masses", "method": {"name": "r²SCAN+U without spin–orbit coupling or phonons, as the bare bands' conductivity masses, averaged over each edge's carriers at 300 K", "program": "The DFT code and BoltzTraP2 26.3.1"}, "notes": ["A carrier's mass is the harmonic mean over directions.", "The distance to the next band is the least at one k-point, among the states within 0.1 eV of the edge.", "A density-of-states mass is that of one band with both spins which would hold as many carriers.", "The moments are held in their order, which a real crystal may have lost at 300 K. Another order, even of nearly the same energy, can halve or double a heavy mass.", "Values are capped at 50 mₑ. A heavier mass is only rough, and the interpolation's noise can make it far too light.", "These masses can depend strongly on the U, and with the same U two codes differed by a quarter in one of our tests. Real carriers in such a crystal may hop as small polarons, which are left out.", "The remaining notes are on the crystal's structure and ground state.", "In our tests on oxides, the gap in r²SCAN with a U missed measured ones by 0.5 eV on average, and was about as often too wide as too narrow.", "r²SCAN+U can choose the wrong magnetic order, or give one to a crystal that really has none."], "caution": "Some of these results are doubtful; see the notes after them.", "structure": {"cell": {"a": 13.12, "b": 8.218, "c": 9.887, "beta": 120.24}, "sites": [["Cr", "4c", 0.25, 0.25, 0], ["Cr", "4e", 0, 0.5541, 0.25], ["P", "8f", 0.0102, 0.2391, 0.4777], ["P", "8f", 0.1855, 0.0023, 0.1933], ["O", "8f", 0.0334, 0.2636, 0.9094], ["O", "8f", 0.037, 0.3819, 0.4108], ["O", "8f", 0.0816, 0.1257, 0.1624], ["O", "8f", 0.1252, 0.1276, 0.5546], ["O", "8f", 0.2236, 0.4127, 0.8301], ["O", "8f", 0.226, 0.0718, 0.8478]], "relaxed_in": "r²SCAN+U (U = 1 eV on Cr)", "starting_structure": "a calculated one from the Materials Project"}, "values": {"electron_mass_mₑ": 2.7, "electron_masses_by_direction_mₑ": {"along c": 1.6, "along b": 2.2, "normal to the bc plane": 28}, "electron_density_of_states_mass_mₑ": 2.2, "effective_density_of_conduction_states_at_300_K_per_cm3": 8.2e+19, "conduction_bottom_at": "Γ", "distance_to_the_next_conduction_band_of_its_spin_eV": 0.45, "distance_to_the_conduction_bottom_of_the_other_spin_eV": 0.11, "hole_mass_mₑ": 29, "hole_masses_by_direction_mₑ": {"at 18° from [101]": 18, "along [10−1]": 34, "along b": "over 50"}, "hole_density_of_states_mass_mₑ": 8.5, "effective_density_of_valence_states_at_300_K_per_cm3": 6.3e+20, "valence_top_at": "Γ", "distance_to_the_next_valence_band_of_its_spin_eV": 0.0, "distance_to_the_valence_top_of_the_other_spin_eV": 0.39}, "ground_state": {"method": "r²SCAN+U", "program": "dft", "energy_above_hull_meV_per_atom": 50, "magnetic_order": "ferrimagnetic"}, "notes_on_the_results": {"notes": ["Holes, whose edge lies at Γ: 17.8 mₑ at 18° from [101], 34.5 along [10−1] and 51 along b, with a harmonic mean of 28.6. Their density-of-states mass, that of one band with both spins which would hold as many carriers as all their valleys do, is 8.53 mₑ. At the edge's own wavevector, the next band of its spin lies 0.15 eV lower. Among the states within 0.1 eV of the edge, that vertical distance falls to zero. The other spin's edge lies about 0.39 eV lower.", "The gap of these bands, 2.32 eV, is well under HSE06's, 4.22, but HSE06 can overstate the gaps of such compounds, so either may be the nearer.", "The remaining notes are on the crystal's structure and ground state.", "Its opposed Cr moments are equal, as in an antiferromagnet, and it counts as ferrimagnetic only because no symmetry relates their sites."], "on_the_method": {"known_error": "We have no test on magnets or on bands as narrow as its holes', whose masses depend strongly on the functional and the U, and whose real carriers often hop as small polarons."}}, "run_times": {"this_property": ["r²SCAN+U single point with band energies, 5 runs (36 atoms, 96 k-points, spin-polarised): from 29 s (bands at 37 k-points) to 5.9 min (bands at 320 k-points) on 16 vCPUs, summing to 13 min.", "BoltzTraP2, band interpolation and Boltzmann transport (36 atoms, 8 bands, 528 irreducible k-points): 8 s on 4 vCPUs (AMD EPYC).", "Together these used 3.5 vCPU-hours."]}}